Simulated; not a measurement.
{"formula": "YBiO3", "space_group": "Pnma", "property": "point defect", "of": {"defect": "N on O's site", "site": ["O", "8d", 0.1798, 0.567, 0.6638]}, "method": {"name": "r²SCAN supercell at one k-point, searched from several starting structures in PBEsol, corrected for its size, and set against HSE06's band edges", "program": "VASP 6.6.1, with our DFT code for the band edges and the permittivity, and pydefect 0.10.1 for the correction", "known_error": "Twenty-four acceptors' levels were 0.26 eV from measured ones on average, and mostly too deep, and localised holes were up to 0.8 eV too deep; formation energies were 0.5 eV off for Schottky and Frenkel pairs, nearly all in halides, and a like calculation of neutral oxygen vacancies was 0.8 eV off."}, "notes": ["The remaining notes are on the crystal's structure and ground state.", "With spin–orbit coupling a gap in r²SCAN is usually too narrow, so it needn't be nearer the real one than the gap without."], "caution": "Some of these results are doubtful; see the notes after them.", "values": {"host_band_gap_eV": 3.94, "stable_charges": null, "transition_levels": [{"charges": "+3/+2", "above_valence_band_eV": 0.34, "below_conduction_band_eV": 3.6}, {"charges": "+2/+1", "above_valence_band_eV": null, "below_conduction_band_eV": null}, {"charges": "+1/0", "above_valence_band_eV": null, "below_conduction_band_eV": null}, {"charges": "0/-1", "above_valence_band_eV": 0.8, "below_conduction_band_eV": 3.14, "kind": "hole localised at the defect"}], "formation_energy_with_fermi_level_at_valence_band_top_eV": {"+3": 2.1, "+2": 2.44, "+1": null, "0": 3.82, "-1": 4.62}, "formation_energy_with_fermi_level_in_mid_gap_eV": 2.65, "growth_for_these_energies": {"favours_the_defect": "most", "chemical_potentials_from_elements_at_0_K_eV": {"N": -1.03, "O": -2.21}, "in_equilibrium_with": ["the phases into which the crystal would decompose, in its place", "elemental Bi", "N₂ gas at 1000 K and 1 bar", "solid Y₂O₃ from the Materials Project", "solid Y₃Bi₅O₁₂ (structure by analogy)"]}, "unpaired_electrons": {"+3": 0, "+2": 1, "+1": 0, "0": 1, "-1": 0}}, "structure": {"cell": {"a": 6.233, "b": 8.395, "c": 5.755}, "sites": [["Y", "4a", 0, 0, 0], ["Bi", "4c", 0.0302, 0.25, 0.4875], ["O", "4c", 0.4486, 0.25, 0.6484], ["O", "8d", 0.1798, 0.567, 0.6638]], "relaxed_in": "r²SCAN", "starting_structure": "a calculated one from the Alexandria database"}, "ground_state": {"method": "r²SCAN", "program": "our DFT code", "energy_above_hull_meV_per_atom": 53, "magnetic_order": "none"}, "notes_on_the_results": {"notes": ["Charges from +3 to −1 were calculated, in a supercell of 80 atoms whose images lie 11.5 Å apart. There, at one mean-value k-point, away from Γ, VASP relaxed 17 defect structures with PBEsol, and then, with r²SCAN, the best at each charge that the defect held. A relaxation stops, often at its first step in the second functional, once it is predicted to gain under 4 meV more in the first or 8 meV in the second, and that gain is counted. One that runs out of steps may have up to 50 meV left. The size correction (after Kumagai and Oba) uses a static permittivity of 22 to 39 by axis. Of two sites it is on the one that is lowest at a charge of −1, by 0.25 eV in PBEsol. Its other charges were started only there, and on another site its levels may differ.", "Aligned by the mean electrostatic potential, HSE06's valence-band top lies 0.44 eV below r²SCAN's, and its conduction-band bottom 0.16 eV above r²SCAN's, whose gap is 3.34 eV with the supercell's settings. These values leave out spin–orbit coupling, which narrows the ground state's gap by 0.40 eV. Unless it is said below, a deep level stays put while those edges move, so its depth changes by that edge's shift.", "At the level (0/−1) the hole is localised on and around one Bi (one with 1 N and 3 O neighbours). Its energy is taken from the orbital that it empties, in the distorted cell with that orbital filled, since r²SCAN would spread it out, and moves with the valence-band top from r²SCAN to HSE06. In our tests holes that spread this far over their neighbours came out 0.2 to 0.3 eV too deep in a cell of the usual size.", "At a charge of −1, it has 2 Bi at 2.18 to 2.28 Å and 2 Y at 2.37 to 2.40 Å, where O had 1 Bi at 2.20 Å and 2 Y at 2.28 to 2.31 Å, and lies 0.3 Å off the site. At a charge of +2, with one unpaired electron and 62% of the atoms' spin on one N, it has 1 O at 1.38 Å, where O had 1 Bi at 2.20 Å and 2 Y at 2.28 to 2.31 Å (of which 2 Y are now 2.63 to 2.91 Å away and 1 Bi is now 2.48 Å away), and lies 1.1 Å off the site, and one O atom has moved 0.7 Å towards the defect's site. At a charge of +3, it has 1 O at 1.39 Å, where O had 1 Bi at 2.20 Å and 2 Y at 2.28 to 2.31 Å (of which 2 Y are now 2.68 to 3.26 Å away and 1 Bi is now 2.73 Å away), and lies 1.6 Å off the site. At a charge of 0 the defect has the localised hole. 27% of its orbital is on one Bi, with 24% on one N and 24% in all on three O nearby. The Bi's bond to N, of 2.18 Å, shortens by 0.02 Å, and its 3 bonds to O, of 2.22 to 2.63 Å, shorten by between 0.00 and 0.07 Å.", "These energies put the crystal 53 meV per atom above its competing phases of other formulas, so it is taken as level with them, which narrows the chemical potentials' range or fixes them.", "The following capture's numbers are only for information, and aren't settled, since the carrier is loosely trapped, and in GaN such a one's emission came out 0.8 eV too low. At a charge of 0 the defect can capture an electron from the conduction-band bottom, which frees 3.14 eV. The atoms then move, by 4.2 amu^½ Å in mass-weighted distance, and give 0.70 eV to phonons, so the emission peaks at 2.44 eV. Of that relaxation, 0.28 eV is the correction for the cell's size, mostly for the ions' polarisation beyond it. The motion and its forces are only those within the cell. By the forces that set off that motion, the phonons' mean energy is 53 meV, and so the Huang–Rhys factor is 13. That makes the band 0.46 eV wide at half its height in the cold, and 0.52 eV at 300 K. The two states' parabolas cross 2.1 eV up, which is the classical barrier to capture without light. Any error in HSE06's gap passes into these energies.", "The closed shell at a charge of +1 came out unstable beside a stable open one, from whose structure it wasn't started. So a lower form or spin of it may have been missed, and its energy and levels aren't settled. Whether the perfect crystal traps a hole as deeply isn't known.", "These numbers aren't settled, and are only for information. The charges that came out stable are +3, +2, 0 and −1. With the Fermi level at the valence-band top, the formation energy came out at 3.27 eV at a charge of +1. Counted from the valence-band top, the runs put the level (+2/0) at 0.69 eV.", "N₂ and O₂ are taken as no richer than at 1000 K and 1 bar, and all else is at 0 K. No growth is in equilibrium with so unstable a crystal. Its own atoms' chemical potentials are on average 0.05 eV higher than those that are used, and one element's may be many times that, which would shift the formation energies, but not the levels.", "The level (+3/+2) lies inside r²SCAN's own valence band, and would leave the gap if it moved with that edge to HSE06's. Its structure at a charge of +1 isn't described here, and may differ by bonds that are broken or made. Only the nearest neighbours are listed, so longer bonds may be left out. In such a compound of Bi, HSE06's gap may be too wide as well as too narrow, and the levels' depths err with it. The edges' error also passes into the formation energies of charged states, and of those with a shallow or localised carrier.", "Another form of this crystal is 2 meV per atom lower, so this one may be unstable to a distortion that this supercell can't hold.", "The remaining notes are on the crystal's structure and ground state.", "Without spin–orbit coupling, a wide gap in r²SCAN of an oxide of Bi is typically within about 10% of the measured edge of absorption."]}, "run_times": {"this_property": ["Our DFT code, r²SCAN single point (20 atoms, 36 k-points): 16 s on 4 vCPUs (Intel Xeon).", "Our DFT code, HSE06 single point with band energies (20 atoms, 24 k-points, bands at 3 k-points): 76 s on 16 vCPUs (AMD EPYC).", "Our DFT code, r²SCAN single point with band energies (20 atoms, 64 k-points, bands at 4 k-points): 13 s on 4 vCPUs (AMD EPYC).", "Our DFT code, r²SCAN DFPT Γ-point phonons, permittivity and Born charges with their ground state (20 atoms, 36 k-points, further k-points of its own for the field's response): 62 s on 16 vCPUs (AMD EPYC).", "pydefect, finite-size charge corrections, 24 runs: 2 to 4 s each on 4 vCPUs (AMD EPYC), summing to 57 s.", "Its runs, timed or not, include those on the perfect crystal, and any on an element, but not those behind its hull of competing phases."]}}